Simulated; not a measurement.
{"film": "amorphous Y₂O₃", "guest": "Pd", "charge": "0", "method": "Plane-wave PAW DFT in our DFT code, at Γ, in fixed periodic cells with one added atom of the guest. Many starts were proposed by a learned potential, and r²SCAN found every structure here, with a cutoff of 330 eV, coarse grids and a held total spin. Energies are single points at those structures, with a free spin and the program's search for lower electronic states, in r²SCAN, r²SCAN+rVV10 and PBEsol at 570 eV, and in HSE06 and DD-PBE0 at 510 eV. (The cutoffs are smooth, and the program's warnings quote their upper ends, 10% higher.) Another method may prefer another site, spin or path than r²SCAN's. DD-PBE0 is PBE0 with 1/ε∞ of exact exchange, here 0.26. A full shell with a wide gap was tested for a magnetic state only in r²SCAN. There is no spin–orbit coupling, and no thermal or zero-point term. A cell's highest filled and lowest empty Kohn–Sham levels are given where they lie at the guest, shifted for its images, which can put them outside the gap.", "cells": "The film is modelled by 6 periodic cells, with no surface, which were chosen from 12 for a low energy and a wide gap. First the learned potential PET-MAD-S 1.6 quenched them from the melt at a median rate of about 600 K/ps, with springs to keep hot anions from pairing. r²SCAN, in an earlier build of our DFT code, then aged each by keeping whichever of over 100 local disturbances lowered it, and r²SCAN+rVV10 relaxed it to zero stress. This record uses 2 of them.", "check_against_measurements": "This film and charge haven't been checked. In the method's main check, which it missed, singly charged ions' barriers in SiO₂ and As₂Se₃ were about a quarter too low. Six looser comparisons were from 56% too low to 31% too high, and four disputed or doubtful measurements were missed by factors of 2 to 9.", "known_errors": "Cells' barriers scatter by a median 21% of their mean. A missed chain leaves a barrier too high, and a missed site too low. Searched twice as hard from another seed, 11 barriers under 2.8 eV moved by a mean of 7% (37% at worst). Higher ones are usually too high: 11 moved by a mean of 12% (39% at worst), mostly downwards. The RPA, at r²SCAN's structures, differed from 113 full shells' barriers by a mean of 4%, and VASP's r²SCAN from 14 barriers by 1%. In cells four times as large, 9 barriers at charge +1 moved by a mean of 1.4%, and 3 other saddles weren't found again. Real films have rarer and deeper traps, and other defects, than a few small cells do.", "film_alone": {"atoms_in_a_cell": {"O": 63, "Y": 42}, "density_g_per_cm3": 5.17, "r²SCAN_permittivity_at_Γ_as_a_median_of_three_cells": {"static": 17.87, "optical": 3.85}, "gap_at_Γ_eV": {"r²SCAN": 4.31, "r²SCAN+rVV10": 4.23, "PBEsol": 3.71, "HSE06": 5.28, "DD-PBE0": 6.1}}, "definitions": "A cell's barrier is the highest top on the lowest chain of hops found that takes the guest from its lowest site to a site at least 10 Å away, and counts from the lowest site. The search, in r²SCAN, pulled the guest from the low sites in many directions, ran elastic bands between some of them, converged the saddles that mattered, and relaxed to both sides of each. The other methods were run only at the first site and r²SCAN's one or two highest tops, so they can miss their own highest. It's that atom's own barrier, with no field and no other defect. The charge is the whole cell's, and the barrier has no correction for its images. The film's strain energy is that of its atoms as they stand, with the guest taken away, over the untouched film. Its lasting change compares the last site with the first, each emptied and relaxed. Two of the film's atoms count as bonded up to 0.33 Å over their covalent radii's sum, unless both are Si, Ge, B or P and they share two or more N, O or C neighbours. A bond is listed as broken or made only if their distance also changes by over 0.5 Å, and a metal's contacts with metals, Si or Ge aren't listed.", "this_charge's_mean_energy_over_the_stablest_at_mid-gap_eV": {"r²SCAN": 0.0, "HSE06": 0.0}, "mean_barrier_eV": {"r²SCAN": 2.27, "r²SCAN+rVV10": 2.29, "PBEsol": 2.12, "HSE06": 2.22, "DD-PBE0": 2.23}, "methods_spread_percent_of_r²SCAN's": 7, "methods_agree_on_the_cells'_order": true, "rates": {"about": "log₁₀ of the rate a second of such a move, from each method's mean barrier, with an assumed prefactor of 10¹³ a second, no field, and the film and the charge unchanged. An error of 0.2 eV is 1.5 powers of ten at 400 °C.", "100 °C": {"r²SCAN": -17.7, "r²SCAN+rVV10": -17.9, "PBEsol": -15.6, "HSE06": -17.0, "DD-PBE0": -17.1, "r²SCAN's_slowest_and_fastest_cells": [-23.2, -12.2]}, "400 °C": {"r²SCAN": -4.0, "r²SCAN+rVV10": -4.1, "PBEsol": -2.9, "HSE06": -3.6, "DD-PBE0": -3.7, "r²SCAN's_slowest_and_fastest_cells": [-7.1, -1.0]}}, "by_cell": {"cell 1": {"search": "5 paths that a learned potential proposed, 228 pulls and 9 bands met 122 sites and 29 converged saddles, in 10,121 force calls, of which the last 3,996 gained little or nothing.", "barrier_eV": {"r²SCAN": 2.68, "r²SCAN+rVV10": 2.7, "PBEsol": 2.46, "HSE06": 2.61, "DD-PBE0": 2.63}, "r²SCAN": {"lowest_site": {"film's_bonds_changed": {"broken": {"Y–O": 6}, "made": {"Y–O": 7}}, "neighbours_Å": "O 2.00, O 2.02, Y 3.00", "guest's_Bader_charge_e": -0.19, "cell's_moment_μB": 0, "highest_filled_level": {"over_the_film's_valence_edge_eV": 1.21, "share_on_the_guest": 0.62}, "film's_strain_energy_eV": 0.56, "atoms_within_3.6_Å_of_the_guest_xyz": "O 1.29 -1.02 -1.13; O -1.19 1.13 1.18; O 0.89 2.27 -1.70; Y -1.01 2.79 -0.42; Y -0.83 -2.71 0.98; Y -2.96 -0.03 0.61; Y 2.98 -0.51 0.47; O 2.03 0.93 2.11; O -2.32 -2.00 -0.70; Y -1.17 -1.49 -2.66; Y 0.11 2.06 2.68; Y 2.06 0.49 -2.66; O 0.39 -2.04 2.71"}, "highest_top": {"distance_from_the_lowest_site_Å": 3.7, "film's_bonds_changed_since_then": {"broken": {"Y–O": 3}, "made": {"Y–O": 2}}, "neighbours_Å": "O 2.13, O 2.29, O 2.45, O 2.51, Y 2.60, Y 2.67, Y 2.73", "guest's_Bader_charge_e": -0.1, "cell's_moment_μB": 0, "highest_filled_level": {"over_the_film's_valence_edge_eV": 1.43, "share_on_the_guest": 0.6}, "film's_strain_energy_eV": 1.32, "atoms_within_3.6_Å_of_the_guest_xyz": "O 0.74 -1.99 0.11; O 0.11 1.63 -1.60; O 1.01 1.15 1.91; O -2.26 -0.99 -0.47; Y -1.39 0.17 -2.19; Y 2.38 -0.69 1.00; Y 0.42 2.68 0.31; Y -1.25 -2.71 0.72; O -2.12 2.21 0.89; Y 2.18 1.17 -2.25"}, "hops": [{"top_eV": 0.79, "neighbours_at_the_top_Å": "O 2.04, O 2.17, O 2.62, Y 2.99, Y 3.12", "next_site_eV": 0.56, "neighbours_there_Å": "O 2.06, O 2.16, O 2.47, Y 2.70, Y 3.08", "guest_moves_Å": 0.9, "film's_largest_move_Å": 1.3, "lesser_sites_passed": 1}, {"top_eV": 1.66, "neighbours_at_the_top_Å": "O 2.38, O 2.39, Y 2.60, O 2.62, O 2.64, Y 2.68, Y 3.00", "next_site_eV": 0.97, "neighbours_there_Å": "O 2.08, O 2.11, Y 2.79, Y 2.83", "guest_moves_Å": 2.3, "film's_largest_move_Å": 0.8}, {"top_eV": 2.68, "neighbours_at_the_top_Å": "O 2.13, O 2.29, O 2.45, O 2.51, Y 2.60, Y 2.67, Y 2.73", "next_site_eV": 1.12, "neighbours_there_Å": "O 2.01, O 2.07, Y 2.75, Y 2.81, Y 2.83", "guest_moves_Å": 3.5, "film's_largest_move_Å": 1.3, "lesser_sites_passed": 1}, {"top_eV": 2.18, "top_is": "the highest point of a pull or a band, as no saddle converged", "neighbours_at_the_top_Å": "O 2.09, O 2.19, O 2.57, Y 2.62, Y 2.63, Y 2.79, Y 2.83", "next_site_eV": 1.74, "neighbours_there_Å": "O 2.10, O 2.11, O 2.42, Y 2.61, Y 2.74", "guest_moves_Å": 2.8, "film's_largest_move_Å": 0.8, "lesser_sites_passed": 1}, {"top_eV": 2.56, "neighbours_at_the_top_Å": "O 2.11, O 2.13, Y 2.57, Y 2.65, Y 2.70", "next_site_eV": 2.08, "neighbours_there_Å": "O 2.04, O 2.07, Y 2.61, Y 2.72, Y 2.78", "guest_moves_Å": 2.8, "film's_largest_move_Å": 1.1, "lesser_sites_passed": 2}, {"top_eV": 2.54, "neighbours_at_the_top_Å": "O 2.06, O 2.32, O 2.42, Y 2.56, Y 2.69, Y 2.94", "next_site_eV": 1.8, "neighbours_there_Å": "O 2.03, O 2.08, O 2.62, Y 2.70", "guest_moves_Å": 2.9, "film's_largest_move_Å": 1.4, "lesser_sites_passed": 1}], "film's_bonds_changed_at_the_end": {"broken": {"Y–O": 6}, "made": {"Y–O": 5}}, "lasting_change_in_the_film_eV": 0.0}}, "cell 2": {"search": "7 paths that a learned potential proposed, 598 pulls and 19 bands met 169 sites and 59 converged saddles, in 19,894 force calls, of which the last 3,752 gained little or nothing. It had gone on from a lower site that was found after it first ended.", "barrier_eV": {"r²SCAN": 1.87, "r²SCAN+rVV10": 1.89, "PBEsol": 1.79, "HSE06": 1.82, "DD-PBE0": 1.82}, "r²SCAN": {"lowest_site": {"film's_bonds_changed": {"broken": {"Y–O": 6}, "made": {"Y–O": 7}}, "neighbours_Å": "O 2.02, O 2.03, Y 2.71, Y 2.96", "guest's_Bader_charge_e": -0.16, "cell's_moment_μB": 0, "highest_filled_level": {"over_the_film's_valence_edge_eV": 1.15, "share_on_the_guest": 0.64}, "film's_strain_energy_eV": 0.63, "atoms_within_3.6_Å_of_the_guest_xyz": "O -1.25 -1.15 1.09; O 1.14 1.50 -0.76; Y -2.25 1.08 1.06; O 2.13 -0.90 1.58; Y 0.78 -1.87 -2.15; Y 2.96 0.40 -0.13; Y 0.28 -1.56 2.71; Y -2.46 -1.89 -0.64; O -1.64 2.74 -0.36; O 0.17 -0.13 -3.29; O 2.72 -1.66 -0.99; Y 0.79 3.26 0.48; O 1.97 2.02 2.05; O -0.64 -3.29 -1.03"}, "highest_top": {"distance_from_the_lowest_site_Å": 3.1, "film's_bonds_changed_since_then": {"broken": {"Y–O": 7}, "made": {"Y–O": 7}}, "neighbours_Å": "O 2.19, O 2.54, O 2.54, Y 2.68, Y 2.71, Y 2.73, Y 3.01", "guest's_Bader_charge_e": -0.09, "cell's_moment_μB": 0, "highest_filled_level": {"over_the_film's_valence_edge_eV": 1.48, "share_on_the_guest": 0.66}, "film's_strain_energy_eV": 0.54, "atoms_within_3.6_Å_of_the_guest_xyz": "O 1.30 1.30 1.20; O -1.75 0.65 -1.72; O -1.10 -2.10 -0.91; Y -0.34 -0.01 2.65; Y -0.16 -0.96 -2.53; Y 1.42 2.00 -1.18; O -1.90 -1.34 1.54; O 0.89 -1.76 2.00; O 1.68 0.21 -2.31; O -1.83 1.63 1.52; Y -2.88 -0.79 -0.34; Y 2.81 -0.75 1.44; Y -0.67 -3.17 1.07"}, "hops": [{"top_eV": 1.26, "neighbours_at_the_top_Å": "O 2.01, O 2.12, O 2.58, Y 2.69, Y 2.96", "next_site_eV": 0.45, "neighbours_there_Å": "O 1.98, O 2.05, Y 2.72, Y 2.86, Y 2.90", "guest_moves_Å": 1.0, "film's_largest_move_Å": 1.9}, {"top_eV": 1.76, "neighbours_at_the_top_Å": "O 2.10, O 2.17, Y 2.56, Y 2.60", "next_site_eV": 0.67, "neighbours_there_Å": "O 2.08, O 2.11, Y 2.61, Y 3.19", "guest_moves_Å": 2.2, "film's_largest_move_Å": 1.2, "lesser_sites_passed": 3}, {"top_eV": 1.87, "neighbours_at_the_top_Å": "O 2.19, O 2.54, O 2.54, Y 2.68, Y 2.71, Y 2.73, Y 3.01", "next_site_eV": 0.89, "neighbours_there_Å": "O 2.06, O 2.09, Y 2.58, Y 2.78, Y 2.82", "guest_moves_Å": 4.0, "film's_largest_move_Å": 0.5, "lesser_sites_passed": 3}, {"top_eV": 1.38, "neighbours_at_the_top_Å": "O 2.05, O 2.08, O 2.36, Y 2.73, Y 2.79, Y 2.80", "next_site_eV": 0.35, "neighbours_there_Å": "O 2.11, O 2.19", "guest_moves_Å": 3.1, "film's_largest_move_Å": 1.2, "lesser_sites_passed": 6}, {"top_eV": 1.79, "neighbours_at_the_top_Å": "O 2.16, O 2.45, O 2.53, Y 2.58, Y 2.71, Y 2.80", "next_site_eV": 1.02, "neighbours_there_Å": "O 2.11, O 2.13, Y 2.80, Y 2.85", "guest_moves_Å": 3.6, "film's_largest_move_Å": 1.7, "lesser_sites_passed": 2}, {"top_eV": 1.67, "neighbours_at_the_top_Å": "O 2.12, O 2.17, O 2.44, Y 2.67", "next_site_eV": 1.41, "neighbours_there_Å": "O 2.17, O 2.22, O 2.31, O 2.55, Y 2.77, Y 2.89", "guest_moves_Å": 2.8, "film's_largest_move_Å": 1.3, "lesser_sites_passed": 2}], "film's_bonds_changed_at_the_end": {"broken": {"Y–O": 3}, "made": {"Y–O": 3}}, "lasting_change_in_the_film_eV": 0.0}}}, "run_times": ["further relaxations at one charge, in r²SCAN at the searches' cutoff, in our DFT code, 2 runs (106 atoms): 73 to 76 s each on one H100.", "a stretch of the search for hops, in r²SCAN at the searches' cutoff, in our DFT code, 6 runs (106 atoms): 350 to 781 s each on one H100.", "searches for saddles and their ends with a learned potential, and not DFT, 4 runs (106 atoms): 284 to 465 s each on one shared H100.", "saddles from proposed paths, in r²SCAN at the searches' cutoff, in our DFT code, 2 runs (106 atoms): 72 to 104 s each on one H100.", "bands that could complete a lower chain, in r²SCAN at the searches' cutoff, in our DFT code, 3 runs (106 atoms): 18 to 30 s each on one H100.", "single points in r²SCAN, with the search for lower states, in our DFT code, 8 runs (105 to 106 atoms): 196 to 1,376 s each on 8 vCPUs (AMD EPYC 9755).", "single points in r²SCAN, then r²SCAN+rVV10, then PBEsol, with the search for lower states, in our DFT code, 6 runs (106 atoms): 237 to 521 s each on 8 vCPUs (AMD EPYC 9755).", "single points in HSE06, then DD-PBE0, with the search for lower states, in our DFT code, 6 runs (106 atoms): 33 to 46 s each on one H100.", "relaxations of the film with the guest taken out, in r²SCAN at the searches' cutoff, in our DFT code, 3 runs (105 atoms): 203 to 500 s each on 4 vCPUs (AMD EPYC 9755)."]}